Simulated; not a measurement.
{"material": "an amorphous solid of 22.0% Ga, 24.0% Sn, 54.0% Te by atoms", "nominal_atomic_percent": {"Ga": 22.0, "Sn": 24.0, "Te": 54.0}, "how_its_cells_were_made": "A learned potential (a NEP) cooled 6 melts of about 100 atoms (starting temperature 1200 K) at 0.7 K/ps, under 0.3 GPa, and another, PET-MAD, annealed them. VASP, in r²SCAN+rVV10 without spin, then relaxed each glass's atoms and volume at 0 K. The melts were cooled under a load, which was chosen to bring six trial glasses near their measured densities. So fast a quench leaves more disorder than a real glass has, and the composition may really crystallise or unmix.", "cell": "Number 6 of 6. One cell's values scatter about the glass's.", "atoms_in_the_cell": {"Ga": 22, "Sn": 24, "Te": 54}, "structure": {"method": "A learned potential's quench, last relaxed in r²SCAN+rVV10 by our DFT code.", "cubic_cell_side_angstrom": 14.877, "positions_angstrom": {"Ga": [[0.3, 14.76, 8.38], [12.07, 7.27, 0.46], [1.89, 12.81, 5.65], [12.74, 7.26, 4.83], [5.64, 8.85, 6.09], [11.16, 4.12, 2.99], [2.72, 2.16, 10.69], [10.22, 9.9, 6.23], [3.81, 6.4, 14.53], [2.96, 4.42, 2.97], [8.73, 6.15, 5.7], [6.37, 11.8, 13.21], [9.66, 3.31, 12.04], [10.88, 5.37, 14.32], [4.46, 0.7, 7.45], [13.05, 10.84, 13.46], [5.83, 3.26, 12.62], [1.4, 13.84, 2.26], [9.42, 10.3, 13.89], [11.05, 0.71, 9.18], [1.67, 6.07, 10.84], [13.88, 8.11, 7.72]], "Sn": [[10.32, 0.82, 4.9], [7.95, 3.13, 8.1], [13.43, 11.27, 2.84], [13.68, 14.44, 13.37], [7.43, 8.23, 1.71], [6.21, 6.7, 11.51], [13.16, 7.34, 11.77], [0.57, 3.7, 6.04], [4.03, 1.66, 1.1], [12.35, 12.52, 7.93], [9.71, 1.71, 0.64], [9.4, 12.57, 2.25], [4.57, 11.45, 2.34], [11.02, 6.41, 9.44], [3.9, 12.52, 9.7], [14.58, 2.97, 1.0], [1.99, 8.3, 3.17], [5.77, 14.15, 1.1], [4.79, 5.33, 7.1], [2.25, 10.66, 13.77], [7.33, 9.07, 9.74], [9.68, 12.38, 9.73], [14.11, 3.55, 9.64], [7.71, 13.13, 5.8]], "Te": [[7.32, 10.76, 3.25], [6.23, 5.42, 14.15], [9.35, 5.96, 12.2], [4.34, 8.35, 1.39], [3.35, 7.54, 12.19], [2.3, 4.25, 9.02], [8.63, 12.84, 14.23], [14.38, 13.72, 4.04], [14.44, 9.18, 5.38], [0.38, 12.15, 8.2], [11.08, 12.2, 5.25], [10.08, 3.87, 5.41], [4.7, 8.52, 8.54], [12.87, 0.64, 7.28], [7.76, 10.35, 7.05], [1.36, 11.22, 1.64], [12.94, 5.75, 7.0], [9.15, 4.61, 1.38], [11.64, 9.4, 8.4], [10.88, 3.29, 9.7], [0.32, 1.02, 10.76], [14.19, 8.55, 14.3], [11.02, 10.15, 11.87], [3.57, 10.1, 4.93], [6.34, 6.64, 4.71], [7.99, 0.18, 3.19], [6.69, 11.99, 10.57], [7.82, 1.6, 12.76], [0.47, 8.32, 9.89], [1.19, 2.48, 3.42], [12.14, 1.7, 2.65], [2.49, 5.87, 5.21], [10.98, 14.31, 11.42], [5.4, 3.75, 2.52], [14.72, 4.83, 12.27], [12.32, 12.62, 0.39], [3.79, 14.34, 3.36], [11.76, 2.93, 13.63], [8.69, 0.05, 8.1], [4.08, 13.0, 13.58], [10.21, 7.97, 4.48], [5.73, 2.53, 6.12], [13.16, 5.9, 2.61], [6.99, 9.26, 13.71], [8.38, 6.34, 8.26], [10.45, 9.26, 1.19], [0.15, 12.07, 12.21], [5.94, 4.09, 10.12], [3.29, 3.01, 13.06], [1.95, 0.9, 6.64], [1.11, 0.47, 0.12], [4.66, 0.53, 10.05], [1.72, 5.5, 0.89], [4.89, 13.02, 6.9]]}}, "density": {"method": "The volume that VASP's r²SCAN+rVV10 gave after the learned potential's quench.", "known_error": "It was about 4% under the measured density in 32 chalcogenide glasses and films.", "g_per_cm3": 5.69}, "thermal_conductivity": {"method": "Calculated by the harmonic theory of Allen and Feldman, in r²SCAN+rVV10 without spin, by our plane-wave PAW DFT code. That relaxed the cell's atoms again at its volume, to 0.003 eV/Å, and found its force constants by perturbation theory, at 420 eV and Γ. They were interpolated to 4×4×4 wavevectors. The long-ranged forces of the Born charges are left out in this cell, where the filled and empty levels at that k-point, which may be a defect's, lie within 0.5 eV, and the levels there are smeared by 0.05 eV. A mode's diffusivity sums its couplings to the others by the heat flux, and we gave that sum's delta function a Gaussian's standard deviation of 0.3 meV, which is four spacings of the lower half of the modes. The modes have Bose–Einstein statistics, and the structure is frozen at every temperature. Anharmonicity, the long free paths of sound waves, any electrons' heat and a film's interfaces are left out.", "known_error": "It usually reads low, and it failed its check on changes. For about 35 chalcogenide glasses and films at room temperature, it gave a median of about 0.75 of the measured value, and 0.6 to 1.15 for eight in ten. Most bulk selenides read about 0.7, as did Ge₂Sb₂Te₅, the best-measured film, while one laboratory's films and two Te-rich glasses mostly read high. It followed the changes among bulk Ge–Ga–Se glasses, but among like tellurides it did worse than assuming none. Other temperatures are unchecked, and many such glasses soften or crystallise below 600 K.", "at_300_k_w_per_m_k": 0.164, "along_x_y_and_z_at_300_k_w_per_m_k": [0.168, 0.162, 0.163], "by_temperature_w_per_m_k": {"100 K": 0.154, "150 K": 0.16, "200 K": 0.162, "250 K": 0.164, "300 K": 0.164, "400 K": 0.165, "500 K": 0.165, "600 K": 0.165}}, "run_times": ["r²SCAN+rVV10 relaxation, perturbation theory and Allen–Feldman sums in our DFT code (100 atoms): 4,091 s on 16 vCPUs (AMD EPYC)."]}